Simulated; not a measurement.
{"formula": "Y3Al5O12", "space_group": "Ia-3d", "property": "a dopant's or impurity's charge states, levels and formation energy", "of": {"defect": "In on Y's site"}, "series": ["Guests on Y's site in Y3Al5O12 (Ia-3d)", "In on Y's site in different crystals"], "results": {"r²SCAN": {"method": {"name": "r²SCAN supercell at one k-point, searched from several starting structures in PBEsol, corrected for its size, and set against HSE06's band edges, with the energies of the states that are stable or nearly so from a larger supercell of 160 atoms", "program": "VASP 6.6.1 for the supercells and the alignment of the band edges, and our DFT code for the host's permittivities, gap in HSE06 and competing phases, with our own scripts for the search, the relaxations and the size correction", "known_error": "As it's run here, against 16 measured levels of s and p elements on a site (12 in Si or Ge), this method was 0.09 eV off on average, or 7% of the gap (34% at worst), where guessing mid-gap is 31% off. That passed our mark. It gave no value for 2 more. The tests of the method as it's run here weren't blind: the calculation, and our rules for which values count, were refined after results on those cases had been seen, though nothing was fitted to them. Localised holes have come out as much as 0.8 eV too deep, which for Zn in Ga₂O₃ was 108% of the measured depth. Formation energies were checked only for 8 interstitial 3d metals in Si, and were 0.43 eV (16%) from measured ones on average, and mostly too low.", "formation_energies": "They are VASP's, all lowered by 0.05 eV, which is our DFT code's difference from it on single points at a charge of 0, each with its own elements. That is because VASP's PAW files here are lighter."}, "values": {"host_band_gap_in_HSE06_eV": 6.25, "stable_charges": [1, 0, -2], "further_charges_may_be_stable": true, "transition_levels": [{"charges": "+1/0", "rests_on": "the carrier's orbital in the distorted cell without it, which avoids self-interaction", "above_valence_band_eV": 0.95, "below_conduction_band_eV": 5.31, "kind": "hole localised at the defect"}, {"charges": "0/-2", "above_valence_band_eV": 5.62, "below_conduction_band_eV": 0.63}], "formation_energy_with_fermi_level_at_valence_band_top_eV": {"+2": -0.38, "+1": -0.6, "0": 0.35, "-1": 6.01, "-2": 11.59}, "formation_energy_with_fermi_level_in_mid_gap_eV": 0.35, "growth_for_these_energies": {"favours_the_defect": "most", "chemical_potentials_from_elements_at_0_K_eV": {"In": -2.98, "Y": -8.43}, "in_equilibrium_with": ["solid In₂O₃ from the Materials Project", "solid Al₂O₃ from the Materials Project"]}, "unpaired_electrons": {"+1": 1, "0": 0, "-2": 0}, "capture_of_a_carrier": {"charge_before": 1, "captures": "electron", "zero_phonon_line_eV": 5.31, "relaxation_energy_eV": 1.48, "mean_phonon_energy_meV": 63, "huang_rhys_factor": 23.4, "classical_barrier_to_nonradiative_capture_eV": 2.47, "emission_peak_if_radiative_eV": 3.82, "emission_width_at_300_K_eV": 0.79}}, "bader_charges": {"method": "Bader's partition of r²SCAN's density in our DFT code, on VASP's structures and spins, in units of e. They are usually much smaller than formal charges.", "by_the_cell's_charge": {"0": {"guest": 2.0, "atom_that_it_replaces": 2.25, "nearest_neighbours": [{"element": "O", "count": 8, "mean_charge": -1.61, "in_the_perfect_crystal": -1.64}]}, "−2": {"guest": 0.82, "atom_that_it_replaces": 2.25, "nearest_neighbours": [{"element": "Al", "count": 2, "mean_charge": 2.56, "in_the_perfect_crystal": 2.57}, {"element": "O", "count": 8, "mean_charge": -1.66, "in_the_perfect_crystal": -1.64}]}}}, "second_code": {"method": "Our DFT code repeated the stable states in r²SCAN as single points on VASP's structures and spins, with its own PAW files and its own energies of the elements. It then searched each for a lower electronic state, with the spin free and the atoms held. The structures, the band edges, any change in a larger supercell and any hydrogen-like estimate are taken from the first calculation, so those aren't checked. For a localised carrier only the closed shell at its structure was repeated, since its energy is taken from that.", "levels_above_valence_band": {"(+1/0)": {"VASP_eV": 0.95, "dft_eV": 0.94, "difference_as_percent_of_the_gap": -0.1}, "(0/−2)": {"VASP_eV": 5.62, "dft_eV": 5.63, "difference_as_percent_of_the_gap": 0.2}}, "formation_energy_from_the_elements_in_mid_gap": {"VASP_eV": 5.84, "dft_eV": 5.79, "difference_as_percent": -0.8}, "search_by_charge": {"0": "It found no state more than 0.05 eV lower.", "−2": "It found no state more than 0.05 eV lower."}}, "g0w0": {"method": "Our DFT code ran G₀W₀ from r²SCAN, without spin–orbit coupling, on the host's own cell, with a k-mesh of 2×2×2, and on the defect's closed shells, with the supercell's 80 sites and one k-point. A closed shell's quasiparticle gives the level with the atoms held, and our own code corrects that for the cell's size, taking its charge as a point. VASP's energy of the relaxation that follows is added where an electron leaves, and subtracted where one arrives. A level that takes several electrons at once is the mean of its steps. These levels weren't converged in the cell's size or checked against measurements, and a d or f level can depend strongly on the functional from which G₀W₀ starts.", "host's_gap_eV": 7.38, "levels": {"(0/−2)": {"r²SCAN's_level_as_percent_of_HSE06's_gap": 90, "no_value_in_G₀W₀": "Some of the charge went to a band."}}}}, "HSE06": {"method": {"name": "HSE06 supercell at one k-point, with the atoms relaxed from where r²SCAN left them after a search in PBEsol, and corrected for its size, with r²SCAN's changes of energy in a larger supercell of 160 atoms", "program": "Our DFT code, after the semilocal runs in VASP 6.6.1, with our own scripts for the search, the relaxations and the size correction", "known_error": "As it's run here, against 18 measured levels of s and p elements on a site (13 in Si or Ge), this method was 0.08 eV off on average, or 9% of the gap (36% at worst), and mostly too high, where guessing mid-gap is 32% off. That passed our mark. The tests of the method as it's run here weren't blind: the calculation, and our rules for which values count, were refined after results on those cases had been seen, though nothing was fitted to them. It usually binds a localised hole less deeply than the study in r²SCAN does."}, "values": {"host_band_gap_eV": 6.28, "stable_charges": [2, 0, -2], "further_charges_may_be_stable": true, "transition_levels": [{"charges": "+2/0", "above_valence_band_eV": 0.47, "below_conduction_band_eV": 5.81}, {"charges": "0/-2", "above_valence_band_eV": 5.54, "below_conduction_band_eV": 0.74}]}, "second_code": {"method": "For a random sample, VASP repeated this study in HSE06 with its own PAW files, from the same structures of r²SCAN's, which it relaxed. It shares the host's gap, the step from the supercell's k-point to the valence-band top, the permittivity and r²SCAN's changes in a larger supercell. It tried only the spins that r²SCAN had, and made no search for a lower state.", "levels_above_valence_band": {"(+2/0)": {"dft_eV": 0.47, "VASP_eV": 0.45, "difference_as_percent_of_the_gap": -0.4}, "(0/−2)": {"dft_eV": 5.54, "VASP_eV": 5.54, "difference_as_percent_of_the_gap": -0.1}}, "formation_energy_from_the_elements_in_mid_gap": {"dft_eV": 6.04, "VASP_eV": 6.06, "difference_as_percent": 0.3}}}, "DD-RSH-CAM": {"method": {"name": "DD-RSH-CAM supercell at one k-point, with the atoms relaxed from where r²SCAN left them after a search in PBEsol, and corrected for its size, with r²SCAN's changes of energy in a larger supercell of 160 atoms", "program": "Our DFT code, after the semilocal runs in VASP 6.6.1, with our own scripts for the search, the relaxations and the size correction", "known_error": "As it's run here, against 16 measured levels of s and p elements on a site (13 in Si or Ge), this method was 0.10 eV off on average, or 10% of the gap (42% at worst), and mostly too high, where guessing mid-gap is 31% off. That passed our mark. It gave no value for 2 more. The tests of the method as it's run here weren't blind: the calculation, and our rules for which values count, were refined after results on those cases had been seen, though nothing was fitted to them. Localised holes have come out over 1 eV too deep, which for Li in MgO is over 150% of the measured depth."}, "values": {"host_band_gap_eV": 8.08, "stable_charges": [2, 1, 0, -2], "further_charges_may_be_stable": true, "transition_levels": [{"charges": "+2/+1", "above_valence_band_eV": 1.6, "below_conduction_band_eV": 6.48}, {"charges": "+1/0", "above_valence_band_eV": 1.76, "below_conduction_band_eV": 6.32}, {"charges": "0/-2", "above_valence_band_eV": 6.79, "below_conduction_band_eV": 1.28}], "capture_of_a_carrier": {"charge_before": 1, "captures": "electron", "zero_phonon_line_eV": 6.32, "relaxation_energy_eV": 1.65, "mean_phonon_energy_meV": 68, "huang_rhys_factor": 24.5, "classical_barrier_to_nonradiative_capture_eV": 3.29, "emission_peak_if_radiative_eV": 4.66, "emission_width_at_300_K_eV": 0.85}}, "second_code": {"method": "For a random sample, VASP repeated this study in DD-RSH-CAM with its own PAW files, from the same structures of r²SCAN's, which it relaxed. It shares the host's gap, the step from the supercell's k-point to the valence-band top, the permittivity and r²SCAN's changes in a larger supercell. It tried only the spins that r²SCAN had, and made no search for a lower state.", "levels_above_valence_band": {"(+2/+1)": {"dft_eV": 1.6, "VASP_eV": 1.57, "difference_as_percent_of_the_gap": -0.4}, "(+1/0)": {"dft_eV": 1.76, "VASP_eV": 1.76, "difference_as_percent_of_the_gap": 0.0}, "(0/−2)": {"dft_eV": 6.79, "VASP_eV": 6.75, "difference_as_percent_of_the_gap": -0.5}}}}}, "formation_energy_from_the_elements_in_mid_gap": {"about": "The guest comes from its element at 0 K, and any atom that it replaces returns to its own, so no compound limits their chemical potentials. The Fermi level is in the middle of HSE06's gap, and each method has its own lowest charge there. The elements have r²SCAN's structures and magnetic orders in each method, but for weak moments and moves worth under 0.05 eV, and any change that r²SCAN found in a larger supercell is added in each. Unless it's noted otherwise, the r²SCAN and rev-vdW-DF2 values are VASP's, shifted by our DFT code's difference from it on single points in r²SCAN. The HSE06 value comes from the same code and supercells as its levels, with no dispersion forces. The rev-vdW-DF2 value comes from single points in VASP on r²SCAN's structures and spins, at each charge within 0.5 eV of the lowest in r²SCAN. HSE06's and rev-vdW-DF2's formation energies haven't been checked against measurements. HSE06's value rests on elemental Y, and a hybrid is poorly suited to a metal with partly filled d bands.", "r²SCAN": {"program": "VASP, shifted towards our DFT code", "charge": 0, "energy_eV": 5.79}, "HSE06": {"program": "our DFT code", "charge": 0, "energy_eV": 6.04, "by_charge_with_fermi_level_at_valence_band_top_eV": {"+2": 5.09, "0": 6.04, "−2": 17.12}}, "rev-vdW-DF2": {"program": "VASP, shifted towards our DFT code", "charge": 0, "energy_eV": 5.83}, "agreement": {"on_the_sign": "they agree", "spread_eV": 0.25, "spread_as_percent_of_the_mean_size": 4}}, "explaining_quantities": {"about": "These are for the first supercell, and the charges that came out stable, except those whose energy is only an estimate. Each functional relaxes from the last one's structure, and stops once it's predicted to gain under 8 meV more (16 in r²SCAN, after its first step), so distances may be a few hundredths of an Å off its own minimum, or still the last one's. One k-point can split bonds that should be equal, by as much as 6% for a soft centre in a narrow gap, and so a splitting of that size doesn't show a real distortion. A guest's move off its site may be false too. Orbitals are Kohn–Sham ones at the supercell's one k-point, which misses the band edges, and count from that functional's own valence-band top with no correction for the cell's charge, so they aren't transition levels. The nearest atoms needn't all be bonded.", "host_band_edges_on_r²SCAN's_structure_with_the_mean_potentials_aligned": {"r²SCAN": {"valence_band_top_eV": 0.0, "conduction_band_bottom_eV": 5.12}, "HSE06": {"valence_band_top_eV": -0.83, "conduction_band_bottom_eV": 5.42}}, "host_static_permittivity_in_r²SCAN_principal_values": [11.2, 11.2, 11.2], "r²SCAN": {"moments_and_shares": "within VASP's atomic spheres", "nearest_atoms_of_the_replaced_atom_Å": {"O": [2.31, 2.31, 2.31, 2.31, 2.44, 2.44, 2.44, 2.44]}, "by_charge": {"+1": {"nearest_atoms_Å": {"O": [2.23, 2.25, 2.25, 2.27, 2.33, 2.52], "Al": [2.96]}, "guest_off_its_site_Å": 0.26, "largest_move_of_a_host_atom_Å": 0.37, "percent_of_the_trapped_carrier_on_the_guest": 0}, "0": {"nearest_atoms_Å": {"O": [2.24, 2.24, 2.24, 2.24, 2.45, 2.45, 2.45, 2.45]}, "guest_off_its_site_Å": 0.0, "largest_move_of_a_host_atom_Å": 0.08, "the_cell's_moment_μB": 0, "highest_filled_orbital": {"eV": -0.06, "percent_on_the_guest": 0}, "lowest_empty_orbital": {"eV": 5.28, "percent_on_the_guest": 36}}, "-2": {"nearest_atoms_Å": {"O": [2.55, 2.55, 2.56, 2.56, 2.65, 2.65, 2.66, 2.66], "Al": [2.99, 3.0]}, "guest_off_its_site_Å": 0.0, "largest_move_of_a_host_atom_Å": 0.24, "the_cell's_moment_μB": 0, "highest_filled_orbital": {"eV": 3.91, "percent_on_the_guest": 51}, "lowest_empty_orbital": {"eV": 5.45, "percent_on_the_guest": 0}}}}, "HSE06": {"moments_and_shares": "Hirshfeld's and Voronoi's, in our DFT code", "nearest_atoms_of_the_replaced_atom_Å": {"O": [2.3, 2.3, 2.31, 2.31, 2.44, 2.44, 2.44, 2.44]}, "by_charge": {"+2": {"nearest_atoms_Å": {"O": [2.22, 2.22, 2.33, 2.33, 2.55, 2.56]}, "guest_off_its_site_Å": 0.33, "largest_move_of_a_host_atom_Å": 0.75, "the_cell's_moment_μB": 0, "highest_filled_orbital": {"eV": -0.14, "percent_on_the_guest": 0}, "lowest_empty_orbital": {"eV": 5.38, "percent_on_the_guest": 0}}, "0": {"nearest_atoms_Å": {"O": [2.24, 2.24, 2.24, 2.24, 2.46, 2.46, 2.46, 2.46]}, "guest_off_its_site_Å": 0.0, "largest_move_of_a_host_atom_Å": 0.07, "the_cell's_moment_μB": 0, "highest_filled_orbital": {"eV": -0.08, "percent_on_the_guest": 0}, "lowest_empty_orbital": {"eV": 6.37, "percent_on_the_guest": 30}}, "-2": {"nearest_atoms_Å": {"O": [2.55, 2.56, 2.56, 2.56, 2.66, 2.66, 2.66, 2.66], "Al": [2.99, 3.0]}, "guest_off_its_site_Å": 0.0, "largest_move_of_a_host_atom_Å": 0.25, "the_cell's_moment_μB": 0, "highest_filled_orbital": {"eV": 4.27, "percent_on_the_guest": 44}, "lowest_empty_orbital": {"eV": 6.62, "percent_on_the_guest": 0}}}}, "DD-RSH-CAM": {"moments_and_shares": "Hirshfeld's and Voronoi's, in our DFT code", "nearest_atoms_of_the_replaced_atom_Å": {"O": [2.3, 2.3, 2.3, 2.3, 2.46, 2.46, 2.46, 2.46]}, "by_charge": {"+2": {"nearest_atoms_Å": {"O": [2.16, 2.16, 2.22, 2.22, 2.33, 2.33, 2.56, 2.57]}, "guest_off_its_site_Å": 0.34, "largest_move_of_a_host_atom_Å": 0.78, "the_cell's_moment_μB": 0, "highest_filled_orbital": {"eV": -0.14, "percent_on_the_guest": 0}, "lowest_empty_orbital": {"eV": 7.75, "percent_on_the_guest": 1}}, "+1": {"nearest_atoms_Å": {"O": [2.16, 2.2, 2.21, 2.24, 2.28, 2.28, 2.66], "Al": [2.97]}, "guest_off_its_site_Å": 0.32, "largest_move_of_a_host_atom_Å": 0.33, "the_cell's_moment_μB": 1, "moment_on_the_guest_μB": 0.0, "highest_filled_orbital": {"eV": -0.11, "percent_on_the_guest": 1}, "lowest_empty_orbital": {"eV": 4.24, "percent_on_the_guest": 1}}, "0": {"nearest_atoms_Å": {"O": [2.22, 2.22, 2.22, 2.22, 2.47, 2.48, 2.48, 2.48]}, "guest_off_its_site_Å": 0.0, "largest_move_of_a_host_atom_Å": 0.08, "the_cell's_moment_μB": 0, "highest_filled_orbital": {"eV": -0.06, "percent_on_the_guest": 0}, "lowest_empty_orbital": {"eV": 8.25, "percent_on_the_guest": 23}}, "-2": {"nearest_atoms_Å": {"O": [2.55, 2.55, 2.55, 2.55, 2.68, 2.68, 2.69, 2.69], "Al": [3.0, 3.01]}, "guest_off_its_site_Å": 0.0, "largest_move_of_a_host_atom_Å": 0.25, "the_cell's_moment_μB": 0, "highest_filled_orbital": {"eV": 4.86, "percent_on_the_guest": 46}, "lowest_empty_orbital": {"eV": 8.44, "percent_on_the_guest": 0}}}}}, "structure": {"host": {"relaxed_in": "r²SCAN", "relaxed_by": "our DFT code", "cell": {"a": 12.01}, "sites": [["Y", "24c", 0.125, 0, 0.25], ["Al", "16a", 0, 0, 0], ["Al", "24d", 0.375, 0, 0.25], ["O", "96h", 0.0307, 0.0504, 0.649]], "starting_structure": "a measured one from the Crystallography Open Database"}, "defect_in_r²SCAN": {"supercell_vectors_Å": [[6.005, 6.005, -6.005], [6.005, 6.005, 6.005], [6.005, -6.005, -6.005]], "the_16_nearest_atoms_from_the_guest_by_charge_Å": {"+1": [["O", 1.83, 1.0, -0.68], ["O", -1.75, -0.92, 1.03], ["O", -0.29, 2.21, 0.3], ["O", -1.82, 0.4, -1.27], ["O", 1.7, -1.42, 0.45], ["O", 0.27, 0.16, 2.31], ["O", 0.27, -0.65, -2.42], ["Al", 2.94, -0.25, -0.11], ["Al", -2.98, -0.26, -0.1], ["O", -0.23, -3.0, -0.56], ["Al", 1.5, 2.8, -0.09], ["Al", -1.49, -0.25, 2.92], ["Al", -1.49, -0.25, -3.05], ["Al", -1.53, 2.77, 1.42], ["Al", 1.5, 1.27, 2.91], ["Y", -1.52, 2.78, -1.6]], "0": [["O", -1.8, -0.6, 1.19], ["O", -1.8, 0.61, -1.19], ["O", 1.8, 1.19, -0.6], ["O", 1.8, -1.19, 0.6], ["O", 0.29, 0.39, 2.4], ["O", -0.28, -2.4, -0.38], ["O", 0.29, -0.38, -2.41], ["O", -0.28, 2.41, 0.38], ["Al", -2.96, 0.0, 0.0], ["Al", 2.97, 0.0, 0.0], ["Al", -1.48, 0.01, 3.0], ["Al", 1.49, -3.0, -0.01], ["Al", -1.48, 0.0, -3.0], ["Al", 1.49, 3.0, 0.0], ["Y", -1.49, -3.0, 1.5], ["Y", 1.49, -1.5, 3.0]], "-2": [["O", 2.07, -1.33, 0.67], ["O", 2.07, 1.33, -0.67], ["O", -2.08, -0.67, 1.33], ["O", -2.08, 0.68, -1.33], ["O", 0.26, -0.37, -2.61], ["O", -0.27, -2.61, -0.38], ["O", 0.26, 0.38, 2.62], ["O", -0.27, 2.62, 0.38], ["Al", 2.99, 0.0, 0.0], ["Al", -3.0, 0.0, 0.0], ["Al", 1.51, -3.01, 0.01], ["Al", -1.52, -0.01, 3.01], ["Al", 1.51, 3.02, -0.01], ["Al", -1.52, 0.01, -3.01], ["Y", 1.48, 1.48, -2.95], ["Y", -1.49, -2.95, 1.48]]}}}, "notes": {"on all the methods": ["Charges from +2 to −2 were calculated, in a supercell of 80 atoms whose images lie 10.4 Å apart. There, at one mean-value k-point, away from Γ, VASP relaxed 46 defect structures with PBEsol, and then, with r²SCAN, the best at each charge that the defect held. A relaxation stops, often at its first step in the second functional, once it is predicted to gain under 4 meV more in the first or 8 meV in the second (16 after its first step), and that gain is counted. One that runs out of steps may have up to 50 meV left. The size correction (after Kumagai and Oba) uses a static permittivity of 11.2. Of the structures in PBEsol, 24 began from random distortions, at charges of +2, 0, −1 and −2, and eleven of these came to no usable end. Where PBEsol left other forms near the best there, the lowest few were relaxed in r²SCAN too. That stage found no clearly lower state that is counted.", "An electron that might trap itself beside it wasn't sought.", "Only the nearest neighbours are listed, so longer bonds may be left out.", "Every value leaves out spin–orbit coupling, which in r²SCAN hardly changes the host's gap.", "The host was relaxed with its symmetry kept. On a coarser k-mesh that both codes took, VASP's gap with the supercell's PAW files differs from our DFT code's in HSE06 by +0.012 eV (+0.2%).", "DD-RSH-CAM's share of exact exchange comes from the electronic permittivity in r²SCAN, and wasn't made self-consistent. Fitted to the screening in the random-phase approximation on r²SCAN's bands, its inverse range is 1.45 Å⁻¹.", "The search can still miss a lower structure. In 91 settled defects of a random sample, twelve further random starting structures at each charge that they held lowered the least energy at some Fermi level by over 0.1 eV in 11, in r²SCAN's first supercell. The median of those falls was 0.4 eV (17% of the gap), and the largest 1.9 eV. Counting unstable charges too, 27 of 424 states fell by over 0.1 eV. This record's values include no such further random structures.", "To scale any error here, 0.1 eV is 1.6% of this crystal's gap in HSE06. The tests and other runs of ours that the methods' notes cite mostly used earlier builds of the programs."], "on r²SCAN": ["Aligned by the mean electrostatic potential, HSE06's valence-band top lies 0.83 eV below r²SCAN's, and its conduction-band bottom 0.31 eV above r²SCAN's, whose gap is 5.12 eV with the supercell's settings. Unless it is said below, a deep level stays put while those edges move, so its depth changes by that edge's shift.", "With r²SCAN, VASP also relaxed the states that are stable or nearly so in a larger supercell, of 160 atoms whose images lie 12.0 Å apart, and corrected them likewise. That changed their energies by −0.02 eV at +2, −0.01 eV at +1 with the hole trapped, 0.00 eV at 0, −0.02 eV at −1 and −0.09 eV at −2. The results include those changes, while the structures and the relaxation that follows a capture are the first cell's. Any other charge takes the change of the nearest one that was repeated without a trapped carrier. Counting from the valence-band top, the first cell alone gave (+1/0) at 0.94 eV; (0/−2) at 5.67 eV.", "At the level (+1/0) the hole is localised on a single O (one with 2 Al, 1 In and 1 Y neighbours). Its energy is taken from the orbital that it empties, in the distorted cell with that orbital filled, since r²SCAN would spread it out, and moves with the valence-band top from r²SCAN to HSE06. The level (0/−2) takes more than one electron at once, but there the charge −1 lies 0.04 eV higher, so near that a negative U isn't shown.", "At a charge of 0, it has 8 O at 2.24 to 2.45 Å, where Y had 8 O at 2.31 to 2.44 Å. At a charge of −2, it has 8 O at 2.55 to 2.66 Å and 2 Al at 2.99 Å, where Y had 8 O at 2.31 to 2.44 Å and 2 Al at 3.00 Å. At a charge of +1 the defect has the localised hole. 61% of its orbital is on one O, with 23% on another O nearby. The first O's 2 bonds to Al, of 1.76 to 1.91 Å, change by between −0.03 and +0.03 Å, its bond to Y, of 2.31 Å, lengthens by 0.09 Å, and its bond to In, of 2.45 Å, lengthens by 0.61 Å. The O moves 0.39 Å relative to those neighbours.", "At a charge of +1 the defect can capture an electron from the conduction-band bottom, which frees 5.31 eV. The atoms then move, by 3.6 amu^½ Å in mass-weighted distance, and give 1.48 eV to phonons, so the emission peaks at 3.82 eV. Of that relaxation, 0.39 eV is the correction for the cell's size, mostly for the ions' polarisation beyond it. The motion and its forces are only those within the cell. By the forces that set off that motion, the phonons' mean energy is 63 meV, and so the Huang–Rhys factor is 23. That makes the band 0.72 eV wide at half its height in the cold, and 0.79 eV at 300 K. The two states' parabolas cross 2.5 eV up, which is the classical barrier to capture without light. Any error in HSE06's gap passes into these energies. Stiff modes rule the phonons' mean energy, so the Huang–Rhys factor is a lower bound. The electron is taken from its band's edge, though by this method it first traps itself in this crystal, by perhaps 0.25 eV, which would lower the zero-phonon line by as much. In our tests of an earlier version of this method in GaN, emission peaks were 0.15 to 0.9 eV too low, or 4 to 26% of its gap.", "By this method a hole also traps itself in the perfect crystal, by 0.66 eV, so no more than the rest of its depth binds it to the defect.", "O₂ is taken as no richer than at 1000 K and 1 bar, and all else is at 0 K. With the Fermi level less than 0.60 eV above the valence-band top, or less than 0.46 eV below the conduction-band bottom, its energy is below zero, so it would form until it had pushed the Fermi level back.", "By this method, but for the move of the conduction-band bottom to HSE06's, the last electron at a charge of −2 is bound hardly more deeply, if at all, than one that traps itself in the perfect crystal, which gains perhaps 0.25 eV with its self-interaction avoided. So it may belong or pass to the host, and that charge may not be stable. HSE06 often makes so wide a gap too narrow, by a few tenths of an eV or, in the widest, by over 2 eV, so levels may lie further from one edge or both than is given, and one just inside the true gap may be missed. The edges' error also passes into the formation energies of charged states, and of those with a shallow or localised carrier.", "The chemical potentials rest on energies at 0 K in r²SCAN, by our DFT code, of the elements, the host and any competing phases, each relaxed within its symmetry and searched for lower magnetic states in small cells. Those phases were picked from lists of known and predicted crystals by earlier calculations and learned potentials' estimates, so one may have been missed. Unmeasured cells that seem to be only the host with a little of the guest weren't counted.", "The formation energy depends only on the difference between the two chemical potentials, and other pairs may give the same."], "on HSE06": ["Our DFT code then relaxed the perfect cell and five of the defect's structures in HSE06, on the same lattice. The perfect cell's atoms moved by up to 0.01 Å, which gained 0.02 eV, and the defect's structures were given the same moves beforehand. The valence-band top and the gap of 6.28 eV are HSE06's by our DFT code for the crystal's own cell, whose atoms were relaxed likewise, but on a k-mesh and with its symmetry kept. That widened the gap by 0.03 eV.", "At each structure's end our DFT code searched for a lower electronic state, with the net spin free. The atoms were held in that search, so it can miss a state that is lower only once they have moved. For the states that count it found none more than 0.03 eV lower.", "With r²SCAN, VASP also relaxed the states that are stable or nearly so in a larger supercell, of 160 atoms whose images lie 12.0 Å apart, and corrected them likewise. That changed their energies by −0.02 eV at +2, −0.01 eV at +1, 0.00 eV at 0, −0.02 eV at −1 and −0.09 eV at −2. HSE06 wasn't run in that cell, and its energies at those charges are given the same changes. Any other charge takes the change of the nearest one that was repeated without a trapped carrier. Where its own hole is spread and not trapped, that state takes the change of the one without it.", "As the Fermi level rises through the gap, the defect's charge goes from +2 to 0, then −2. (+2/0) lies 0.47 eV above the valence-band top and 5.81 eV below the conduction-band bottom. It takes more than one electron at once, but there the charge +1 lies 0.05 eV higher, so near that a negative U isn't shown. (0/−2) lies 5.54 eV above the valence-band top and 0.74 eV below the conduction-band bottom. It takes more than one electron at once, but there the charge −1 lies 0.07 eV higher, so near that a negative U isn't shown.", "Counting from the valence-band top, the study from r²SCAN's energies, in HSE06's gap of 6.25 eV on r²SCAN's structure, has (+1/0) at 0.95 eV; (0/−2) at 5.62 eV. That study's energy at a charge of +1 isn't plain r²SCAN's, whose self-interaction tends to spread a carrier. The trapped hole's energy is taken from its orbital, as calculated in the same structure without that carrier.", "At a charge of 0, it has 8 O at 2.24 to 2.46 Å, where Y had 8 O at 2.30 to 2.44 Å. At a charge of −2, it has 8 O at 2.55 to 2.66 Å and 2 Al at 2.99 Å, where Y had 8 O at 2.30 to 2.44 Å and 2 Al at 3.00 Å.", "The defect's own relaxation in HSE06 gained 0.05 eV at +2, 0.01 eV at +1, 0.01 eV at 0, 0.00 eV at −1 and 0.01 eV at −2. With self-interaction taken out, the study in r²SCAN traps a hole 0.95 eV from the valence-band top, at a charge of +1. Methods can differ by half an eV or more on such a carrier, even on one structure.", "The following capture's numbers are only for information, and aren't settled, since one of its two states isn't counted as stable. At a charge of −2 the defect can capture a hole from the valence-band top, which frees 5.47 eV. The atoms then move, by 1.7 amu^½ Å in mass-weighted distance, and give 1.25 eV to phonons, so the emission peaks at 4.22 eV. Of that relaxation, 0.42 eV is the correction for the cell's size, mostly for the ions' polarisation beyond it. The motion and its forces are only those within the cell. By the forces that set off that motion, the phonons' mean energy is 59 meV, and so the Huang–Rhys factor is 21. That makes the band 0.64 eV wide at half its height in the cold, and 0.71 eV at 300 K. The two states' parabolas cross 3.5 eV up, which is the classical barrier to capture without light. Any error in HSE06's gap passes into these energies. This capture is at the level (−1/−2), 5.47 eV above the valence-band top and 0.81 eV below the conduction-band bottom. That isn't among the levels above, since the state at a charge of −1 misses being stable by 0.07 eV where it comes nearest. In that state, with one unpaired electron and 45% of the atoms' spin on one In, it has 8 O at 2.40 to 2.56 Å, where Y had 8 O at 2.30 to 2.44 Å.", "In the study in r²SCAN, the last hole at a charge of +2 is bound hardly more deeply, if at all, than one that traps itself in the perfect crystal, which gains 0.66 eV with its self-interaction avoided. So it may belong or pass to the host, and that charge may not be stable. In the study in r²SCAN, but for the move of the conduction-band bottom to HSE06's, the last electron at a charge of −2 is bound hardly more deeply, if at all, than one that traps itself in the perfect crystal, which gains perhaps 0.25 eV with its self-interaction avoided. So it may belong or pass to the host, and that charge may not be stable. HSE06 often makes so wide a gap too narrow, by a few tenths of an eV or, in the widest, by over 2 eV, so levels may lie further from one edge or both than is given, and one just inside the true gap may be missed.", "At a charge of +2, some of the holes are in a bond between the host's own O atoms. In HSE06 the lowest such bond that we found in the perfect crystal, calculated likewise, has its own level (+2/0) 0.34 eV above the valence-band top. To move two of the defect's holes into one far away would cost 0.26 eV at +2.", "This In has no valence electron left to give once the defect's charge is 0, so at +2 the further holes are on the host's atoms."], "on DD-RSH-CAM": ["Our DFT code then relaxed the perfect cell and five of the defect's structures in DD-RSH-CAM, on the same lattice. The perfect cell's atoms moved by up to 0.02 Å, which gained 0.08 eV, and the defect's structures were given the same moves beforehand. The valence-band top and the gap of 8.08 eV are DD-RSH-CAM's by our DFT code for the crystal's own cell, whose atoms were relaxed likewise, but on a k-mesh and with its symmetry kept. That widened the gap by 0.01 eV. DD-RSH-CAM's share of exact exchange falls from 100% at short range to 29% at long range, which is the inverse of the crystal's electronic permittivity, and is half way between at 0.3 Å.", "At each structure's end our DFT code searched for a lower electronic state, with the net spin free. The atoms were held in that search, so it can miss a state that is lower only once they have moved. For the states that count it found none more than 0.03 eV lower.", "With r²SCAN, VASP also relaxed the states that are stable or nearly so in a larger supercell, of 160 atoms whose images lie 12.0 Å apart, and corrected them likewise. That changed their energies by −0.02 eV at +2, −0.01 eV at +1, 0.00 eV at 0, −0.02 eV at −1 and −0.09 eV at −2. DD-RSH-CAM wasn't run in that cell, and its energies at those charges are given the same changes. Any other charge takes the change of the nearest one that was repeated without a trapped carrier. Where its own hole is spread and not trapped, that state takes the change of the one without it.", "As the Fermi level rises through the gap, the defect's charge goes from +2 to +1, then 0, then −2. (+2/+1) lies 1.60 eV above the valence-band top and 6.48 eV below the conduction-band bottom. (+1/0) lies 1.76 eV above the valence-band top and 6.32 eV below the conduction-band bottom. (0/−2) lies 6.79 eV above the valence-band top and 1.28 eV below the conduction-band bottom. It takes more than one electron at once, but there the charge −1 lies 0.10 eV higher, so near that a negative U isn't shown.", "Counting from the valence-band top, the study from r²SCAN's energies, in HSE06's gap of 6.3 eV, has (+1/0) at 0.95 eV; (0/−2) at 5.62 eV. That puts (+1/0) 5.31 eV and (0/−2) 0.63 eV below HSE06's conduction-band bottom. That study's energy at a charge of +1 isn't plain r²SCAN's, whose self-interaction tends to spread a carrier. The trapped hole's energy is taken from its orbital, as calculated in the same structure without that carrier.", "At a charge of 0, it has 8 O at 2.22 to 2.48 Å, where Y had 8 O at 2.30 to 2.46 Å. At a charge of +1, with one unpaired electron and 80% of the atoms' spin on one O, it has 6 O at 2.16 to 2.28 Å, where Y had 8 O at 2.30 to 2.46 Å (of which 2 O are now 2.66 to 3.08 Å away), and lies 0.3 Å off the site. At a charge of +2, it has 8 O at 2.16 to 2.57 Å, where Y had 8 O at 2.30 to 2.46 Å, and lies 0.3 Å off the site, and 2 O atoms have moved 0.8 Å off their sites, and two O have formed a bond of 1.45 Å. At a charge of −2, it has 8 O at 2.55 to 2.69 Å and 2 Al at 3.00 Å, where Y had 8 O at 2.30 to 2.46 Å and 2 Al at 3.00 Å.", "The defect's own relaxation in DD-RSH-CAM gained 0.16 eV at +2, 0.09 eV at +1, 0.01 eV at 0, 0.01 eV at −1 and 0.01 eV at −2. With self-interaction taken out, the study in r²SCAN traps a hole 0.95 eV from the valence-band top, at a charge of +1. Methods can differ by half an eV or more on such a carrier, even on one structure.", "At a charge of +1 the defect can capture an electron from the conduction-band bottom, which frees 6.32 eV. The atoms then move, by 4.0 amu^½ Å in mass-weighted distance, and give 1.65 eV to phonons, so the emission peaks at 4.66 eV. Of that relaxation, 0.39 eV is the correction for the cell's size, mostly for the ions' polarisation beyond it. The motion and its forces are only those within the cell. By the forces that set off that motion, the phonons' mean energy is 68 meV, and so the Huang–Rhys factor is 24. That makes the band 0.79 eV wide at half its height in the cold, and 0.85 eV at 300 K. The two states' parabolas cross 3.3 eV up, which is the classical barrier to capture without light. Any error in DD-RSH-CAM's gap passes into these energies. Stiff modes rule the phonons' mean energy, so the Huang–Rhys factor is a lower bound. This hybrid's light, as it's calculated here, wasn't checked against measurement.", "The charge +1 is stable by only 0.08 eV, which is within this method's error, so it may not be stable at all. In the study in r²SCAN, the last hole at a charge of +2 is bound hardly more deeply, if at all, than one that traps itself in the perfect crystal, which gains 0.66 eV with its self-interaction avoided. So it may belong or pass to the host, and that charge may not be stable. In the study in r²SCAN, but for the move of the conduction-band bottom to HSE06's, the last electron at a charge of −2 is bound hardly more deeply, if at all, than one that traps itself in the perfect crystal, which gains perhaps 0.25 eV with its self-interaction avoided. So it may belong or pass to the host, and that charge may not be stable. In our tests on oxides of Zn, Cd or main-group metals, DD-RSH-CAM's gap was usually wider than the measured one, in nine of them by 0.7 eV on average. So this gap may be too wide, and levels may lie nearer one edge or both than is given.", "The search can miss holes that are trapped on separate anions, and the hybrid was given a further start for them only where its notes say so, on one choice of atoms. So a state with several holes may lie lower than any here, by some tenths of an eV or more, which would move or add levels on the valence band's side.", "At a charge of +2, some of the holes are in a bond between the host's own O atoms. In DD-RSH-CAM the lowest such bond that we found in the perfect crystal, calculated likewise, has its own level (+2/0) 1.56 eV above the valence-band top. To move two of the defect's holes into one far away would cost 0.24 eV at +2.", "This In has no valence electron left to give once the defect's charge is 0, so at +2 the further holes are on the host's atoms."]}, "run_times": ["HSE06 single point, with a search for lower states, in our DFT code, 2 runs (80 atoms): 205 to 548 s each on 8 vCPUs (AMD EPYC, Intel Xeon).", "HSE06 relaxation, with a search for lower states, in our DFT code, 6 runs (80 atoms): 130 to 1,129 s each on 8 vCPUs (AMD EPYC, Intel Xeon).", "HSE06 band edges of the host in our DFT code (80 atoms): 66 s on 16 vCPUs (AMD EPYC).", "HSE06 relaxation of the host's own cell in our DFT code (80 atoms): 94 s on 8 vCPUs (AMD EPYC).", "HSE06 band edges of the host in our DFT code (80 atoms): 434 s on 8 vCPUs (Intel Xeon).", "DD-RSH-CAM single point, with a search for lower states, in our DFT code, 2 runs (80 atoms): 325 to 513 s each on 8 vCPUs (AMD EPYC, Intel Xeon).", "DD-RSH-CAM relaxation, with a search for lower states, in our DFT code, 6 runs (80 atoms): 237 to 1,692 s each on 8 vCPUs (AMD EPYC, Intel Xeon).", "DD-RSH-CAM band edges of the host in our DFT code (80 atoms): 80 s on 16 vCPUs (AMD EPYC).", "DD-RSH-CAM relaxation of the host's own cell in our DFT code (80 atoms): 570 s on 8 vCPUs (Intel Xeon).", "DD-RSH-CAM band edges of the host in our DFT code (80 atoms): 540 s on 8 vCPUs (Intel Xeon).", "HSE06 single point of a reference in our DFT code, 2 runs (1 to 2 atoms): 26 to 32 s each on 8 vCPUs (AMD EPYC).", "r²SCAN single point, with a search for lower states, in our DFT code, 4 runs (80 atoms): 51 to 116 s each on 8 vCPUs (Intel Xeon).", "r²SCAN single point of a reference in our DFT code, 2 runs (1 to 2 atoms): 4 to 11 s each on 8 vCPUs (AMD EPYC, Intel Xeon).", "G₀W₀ of the host in our DFT code (80 atoms): 156 s on 16 vCPUs (Intel Xeon).", "G₀W₀ of a doped supercell in our DFT code, 2 runs (80 atoms): 155 to 170 s each on 16 vCPUs (Intel Xeon)."]}